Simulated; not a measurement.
{"formula": "KNa4SbO5", "space_group": "C2/m", "property": "refractive index and optical absorption", "method": {"name": "r²SCAN by independent particles, moved to HSE06's gap, without excitons, local fields, phonons or spin–orbit coupling", "program": "dft", "known_error": "In our tests on 54 crystals with direct gaps over 1.2 eV, it missed the refractive index measured below the gap by 3% on average, while Abbe numbers were about a quarter too high, and absorption near the edge was often only half the measured."}, "notes": ["If p, d or f levels of Sb form a band edge, spin–orbit coupling mixes them, which can brighten a weak or forbidden transition, though not one that parity forbids, and can shrink the spread between polarisations.", "The onsets share the error of HSE06's gap. In our tests on 31 oxides and halides of Zn, Cd, Ga, In, Ge, Sn or Sb, HSE06's gap was nearly always narrower than the measured one, by 0.55 eV on average.", "The remaining notes are on the crystal's structure and ground state.", "The gap in r²SCAN is typically 20 to 30% too narrow, by our tests."], "structure": {"cell": {"a": 10.793, "b": 4.386, "c": 7.183, "beta": 105.74}, "sites": [["K", "2a", 0, 0, 0], ["Na", "4i", 0.3173, 0, 0.6262], ["Na", "4i", 0.3161, 0, 0.2326], ["Sb", "2c", 0, 0, 0.5], ["O", "2d", 0, 0.5, 0.5], ["O", "4i", 0.1344, 0, 0.3583], ["O", "4i", 0.138, 0, 0.7508]], "relaxed_in": "r²SCAN", "starting_structure": "a calculated one, made by putting other elements into a structure from the Materials Project or the Crystallography Open Database and relaxing it with the learned potential PET-OMat"}, "values": {"refractive_index_at_long_wavelengths": 1.68, "electronic_permittivity": 2.82, "refractive_index_at_589_nm": 1.72, "refractive_index_at_589_nm_by_polarisation": {"at 5° from a": 1.7, "along b": 1.72, "nearly perpendicular to the ab plane": 1.75}, "birefringence_at_long_wavelengths": 0.045, "birefringence_at_589_nm": 0.052, "abbe_number": 20, "onset_of_direct_absorption_at_1_per_μm_eV": 3.51, "onset_above_band_gap_eV": 0.55, "onset_of_direct_absorption_at_10_per_μm_eV": 4.16, "direct_absorption_at_589_nm_per_μm": 0, "efficiency_of_an_ideal_solar_cell_0.5_μm_thick_by_direct_absorption_percent": 1.2}, "ground_state": {"method": "r²SCAN", "program": "dft", "energy_above_hull_meV_per_atom": 53, "magnetic_order": "none"}, "notes_on_the_results": {"notes": ["Every transition is moved up by 1.05 eV, which makes the least direct gap 3.26 eV, as in HSE06. The band gap in HSE06 is 2.95 eV, and without phonons nothing is absorbed between the two.", "The transition across r²SCAN's least direct gap, at Γ, is forbidden or nearly so: its Kane energy 2|p|²/m is under 0.01 eV. The first transition at that point whose mean Kane energy is 1 eV or more lies 0.29 eV higher.", "Some polarisation reaches 1 per μm at 3.42 eV, and at 3.56 eV all of them do, a spread of 0.14 eV. The first polarisation lies nearly perpendicular to the ab plane and the last along b, 90° apart.", "Up to 10 eV, the mean ε₂, smoothed by 0.1 eV, has peaks of 1.6 at 6.0 eV and 3.7 at 8.9 eV.", "Sunlight (AM1.5G) offers 2.1 mA/cm² above the band gap of 2.95 eV, of which a film 500 nm thick on a mirror, with no reflection at its front, absorbs 0.5 by direct transitions. With only the radiative loss of a perfect absorber with that gap, a film's efficiency would be 1.2%. With so indirect a gap a real film also absorbs with a phonon's help, as silicon does, and could be far more efficient."]}, "run_times": {"this_property": ["HSE06 single point with band energies (11 atoms, 72 k-points, bands at 3 k-points): 16 s on 16 vCPUs (Intel Xeon).", "r²SCAN single point with independent-particle optics (11 atoms, 108 k-points, 80 bands, k·p interpolation between the k-points): 52 s on 4 vCPUs (Intel Xeon).", "r²SCAN single point with independent-particle optics (11 atoms, 108 k-points, 1 k-point for the optics, 17 empty bands): 18 s on 4 vCPUs (Intel Xeon).", "Together these used 8.9 vCPU-minutes."]}}